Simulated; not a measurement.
{"formula": "Ag5Al", "space_group": "Cm", "property": "Bader charges", "method": {"name": "r²SCAN, with Bader's analysis of the density", "program": "our DFT code", "known_error": "In our tests on over 100 crystals, our DFT code's and VASP's mean charges of an element differed by 0.01 e in the median, and by about 0.3 e at most, in perchlorates, where our DFT code's match a calculation with all the electrons."}, "notes": ["Sites are numbered by element in the order of the structure's list, and are given only where an element's atoms differ by 0.05 e or more.", "A Bader charge is not an oxidation state: in a salt it's usually smaller, and in an alloy it also counts how the atoms share the space.", "Our own script averages the atoms' charges, and gives any maximum of the density on a bond between two like atoms of a non-metal or metalloid to those atoms.", "Electrons between the atoms, as in an electride, count as an atom's unless the density has a maximum there."], "structure": {"cell": {"a": 10.585, "b": 2.918, "c": 6.82, "beta": 105.86}, "sites": [["Ag", "2a", 0, 0, 0], ["Ag", "2a", 0.0416, 0, 0.607], ["Ag", "2a", 0.3198, 0, 0.6789], ["Ag", "2a", 0.3746, 0, 0.2608], ["Ag", "2a", 0.6605, 0, 0.3356], ["Al", "2a", 0.711, 0, 0.9391]], "relaxed_in": "r²SCAN", "starting_structure": "a calculated one from the Alexandria database"}, "values": {"mean_charges_e": {"Ag": -0.19, "Al": 0.95}, "charges_of_unlike_sites_e": {"Ag1": -0.27, "Ag2": -0.16, "Ag3": -0.24, "Ag4": -0.23, "Ag5": -0.06}, "mean_basin_volumes_Å3": {"Ag": 17.9, "Al": 12.0}}, "ground_state": {"method": "r²SCAN", "program": "our DFT code", "energy_above_hull_meV_per_atom": 29, "magnetic_order": "none"}, "run_times": {"this_property": ["Our DFT code, r²SCAN single point with Bader charges (6 atoms, 972 k-points): 50 s on 4 vCPUs (AMD EPYC)."]}}